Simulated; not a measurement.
{"formula": "Rb2Na2SiO4", "space_group": "Pbca", "property": "effective masses", "method": {"name": "r²SCAN without spin–orbit coupling or phonons, as the bare bands' conductivity masses, averaged over each edge's carriers at 300 K", "program": "The DFT code and BoltzTraP2 26.3.1", "known_error": "We have no test on bands as narrow as its holes', whose masses depend strongly on the functional, and whose real carriers often hop as small polarons, while in our tests the electrons' masses of 12 semiconductors were 8% off HSE06's."}, "notes": ["A carrier's mass is the harmonic mean over directions.", "The distance to the next band is the least at one k-point, among the states within 0.1 eV of the edge.", "A density-of-states mass gives the effective density of states at 300 K, and can lie under the conductivity mass where a band isn't parabolic.", "The remaining notes are on the crystal's structure and ground state.", "The gap in r²SCAN is typically 20 to 30% too narrow, by our tests."], "structure": {"cell": {"a": 9.782, "b": 10.899, "c": 11.12}, "sites": [["Rb", "8c", 0.1408, 0.1501, 0.1348], ["Rb", "8c", 0.2022, 0.0626, 0.4639], ["Na", "8c", 0.033, 0.7484, 0.0937], ["Na", "8c", 0.0915, 0.0493, 0.7456], ["Si", "8c", 0.1578, 0.6961, 0.8172], ["O", "8c", 0.0394, 0.6483, 0.9117], ["O", "8c", 0.1212, 0.6624, 0.2733], ["O", "8c", 0.1581, 0.6061, 0.6971], ["O", "8c", 0.1895, 0.1905, 0.8793]], "relaxed_in": "r²SCAN", "starting_structure": "a calculated one from the Materials Project"}, "values": {"electron_mass_mₑ": 0.48, "electron_masses_by_direction_mₑ": {"along a": 0.47, "along c": 0.48, "along b": 0.5}, "electron_density_of_states_mass_mₑ": 0.48, "effective_density_of_conduction_states_at_300_K_per_cm3": 8.3e+18, "conduction_bottom_at": "Γ", "distance_to_the_next_conduction_band_eV": 1.0, "hole_mass_mₑ": 25, "hole_masses_by_direction_mₑ": {"along a": 24, "along c": 25, "along b": 26}, "hole_density_of_states_mass_mₑ": 14, "effective_density_of_valence_states_at_300_K_per_cm3": 1.3e+21, "valence_top_at": "Γ", "distance_to_the_next_valence_band_eV": 0.0}, "ground_state": {"method": "r²SCAN", "program": "dft", "energy_above_hull_meV_per_atom": 0, "magnetic_order": "none"}, "run_times": {"this_property": ["r²SCAN single point with band energies, 5 runs (72 atoms, 8 k-points): from 15 s (bands at 16 k-points) to 6.0 min (bands at 320 k-points) on 16 vCPUs, summing to 13 min.", "BoltzTraP2, band interpolation and Boltzmann transport (72 atoms, 25 bands, 195 irreducible k-points): 4 s on 4 vCPUs (AMD EPYC).", "Together these used 3.5 vCPU-hours."]}}